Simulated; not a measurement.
{"formula": "CsVBr3", "space_group": "P6_3/mmc", "property": "effective masses", "method": {"name": "r²SCAN+U+rVV10 without spin–orbit coupling or phonons, as the bare bands' conductivity masses, averaged over each edge's carriers at 300 K", "program": "The DFT code and BoltzTraP2 26.3.1"}, "notes": ["A carrier's mass is the harmonic mean over directions.", "The distance to the next band is the least at one k-point, among the states within 0.1 eV of the edge.", "The masses are averaged over magnetic domains.", "The moments are held in their order, which a real crystal may have lost at 300 K. Another order, even of nearly the same energy, can halve or double a heavy mass.", "These masses can depend strongly on the U, and with the same U two codes differed by a quarter in one of our tests. Real carriers in such a crystal may hop as small polarons, which are left out.", "The remaining notes are on the crystal's structure and ground state.", "In our tests on five chlorides and bromides, the gap in r²SCAN with a U was up to 1.5 eV too narrow.", "r²SCAN+U+rVV10 can choose the wrong magnetic order, or give one to a crystal that really has none."], "caution": "Some of these results are doubtful; see the notes after them.", "structure": {"cell": {"a": 7.534, "c": 6.305}, "sites": [["Cs", "2c", "1/3", "2/3", 0.25], ["V", "2a", 0, 0, 0], ["Br", "6h", 0.8374, 0.6748, 0.25]], "relaxed_in": "r²SCAN+U+rVV10 (U = 1 eV on V)", "starting_structure": "a measured one from the Crystallography Open Database"}, "values": {"electron_mass_mₑ": 4.4, "electron_masses_by_direction_mₑ": {"in the ab plane": 4.5, "along c": 4.3}, "electron_density_of_states_mass_mₑ": 4.4, "effective_density_of_conduction_states_at_300_K_per_cm3": 2.3e+20, "distance_to_the_next_conduction_band_of_its_spin_eV": 0.0, "hole_mass_mₑ": 8.0, "hole_masses_by_direction_mₑ": {"in the ab plane": 11, "along c": 5.2}, "hole_density_of_states_mass_mₑ": 13, "effective_density_of_valence_states_at_300_K_per_cm3": 1.2e+21, "distance_to_the_next_valence_band_of_its_spin_eV": 0.0}, "ground_state": {"method": "r²SCAN+U+rVV10", "program": "dft", "energy_above_hull_meV_per_atom": 0, "magnetic_order": "antiferromagnetic"}, "notes_on_the_results": {"notes": ["HSE06 puts a band edge in another valley, so the masses may differ from these.", "The magnetic cell is twice as large as the crystal's primitive cell. That folds the bands, so the next band can be the same one, brought from another wavevector."], "on_the_method": {"known_error": "We have no test on magnets or on bands as narrow as its electrons' and holes', whose masses depend strongly on the functional and the U, and whose real carriers often hop as small polarons."}}, "run_times": {"this_property": ["r²SCAN+U+rVV10 single point with band energies, 5 runs (20 atoms, 64 k-points, spin-polarised): from 26 s (bands at 27 k-points) to 1.9 min (bands at 320 k-points) on 16 vCPUs (AMD EPYC), summing to 5.5 min.", "BoltzTraP2, band interpolation and Boltzmann transport (20 atoms, 20 bands, 272 irreducible k-points): 8 s on 4 vCPUs (AMD EPYC).", "Together these used 89 vCPU-minutes."]}}